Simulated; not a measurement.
{"step": "Zn(Me-amd)(C2H5)* → Zn(C2H5)* + Me-amd*", "abbreviations": {"Me-amd": "N,N'-dimethylacetamidinate, C4H9N2"}, "face": "Cu(111)", "about": "Part of a network of reactions for the thermal atomic layer deposition of Cu on itself. The slab was cut from the crystal at rev-vdW-DF2's lattice (a = 3.608 Å), and is 6.2 Å thick, with its lowest 50% of atoms held. In rev-vdW-DF2's tests of this slab with Cl, CO and an adatom, a finer k-mesh than the energies' moved an energy of adsorption by up to 0.02 eV (1.4%), a wider cell (where the site was the same) by 0.03 eV (2.2%), and more held layers by 0.04 eV (3.0%), where the percentages are of those energies' mean size.", "method": "Plane-wave PAW DFT in our DFT code. rev-vdW-DF2 made the structures and vibrations, from starts that learned potentials proposed, and r²SCAN+rVV10, optB88-vdW and RPBE are single points on those structures. optB88-vdW is close kin to rev-vdW-DF2, so their agreement shows little, and RPBE has no dispersion, so it binds large fragments too weakly. A star marks what is adsorbed. Each fragment is alone in its cell on a clean face, where a film that grows is crowded and rough. Energies are electronic, with no zero-point energy unless they say so. The slab is Cu64, with its lowest 32 atoms held, in a cell of 0.90 nm² by 25 Å, with a dipole correction. Its k-mesh is 2×2 shifted for structures and 4×4 shifted for energies, which are extrapolated from a Gaussian smearing of 0.2 eV. Each energy had a search for lower electronic states. rev-vdW-DF2's also tested for a magnet, and the other methods have spin only where it found one. Wavenumbers are with the slab held still, so by the reduced mass the stretch of a bond to one of its atoms is too low, by up to about half where that atom is much the lighter. Reactants and products are each at their lowest found, and apart, from runs that aren't among those timed here. Free molecules and solids were relaxed in rev-vdW-DF2 too, in cells and meshes of their own, and each method has one cutoff for them and the slab. Atoms count as bonded within 1.22 times the sum of their covalent radii plus 0.1 Å, and hollows of different stacking aren't told apart.", "search": "The learned potential PET-MAD began 32 scans, and refined the lowest, which it also tried at 24 other places. Another learned potential climbed from 32 copies of the lowest tops. DFT tried 3 of the lowest paths, and a lower one may exist. Moves between sites and conformers are taken to be faster than the step. One calculator jumped between all these structures, which is the likely cause of any warning on its trajectory's energy.", "known_errors": ["Against 15 barriers of small molecules on Ru, Rh, Ir and NiAl, derived from measurements (three are those of functionals that match molecular beams, one of them RPBE), the mean absolute error was 0.41 eV (46% of the mean size) in rev-vdW-DF2, 0.50 (55%) in r²SCAN+rVV10, 0.35 (39%) in optB88-vdW and 0.16 (18%) in RPBE. On average rev-vdW-DF2 put the 7 from the gas 0.56 eV (77%) too low, the 5 splittings on the surface 0.29 eV (31%) too low and the 3 recombinations 0.28 eV (22%) too high. In rev-vdW-DF2, 29 differences between them of over 0.2 eV (0.87 on average) were 58% off, and 86% had the right sign. So rev-vdW-DF2 missed our pass mark (0.2 eV and 25%, with differences under 50% off and 85% right in sign). RPBE met it. Trends between faces are barely tested. No measured case had a halogen, a precursor or a large ligand, or was on Mo or a silicide.", "In all 26 whole reactions that were checked against tabulated enthalpies (of metal halides, carbonyls and RuO₄), all four methods put the way from the gaseous precursor to the film too far uphill, by a mean 1.6 to 1.9 eV a molecule (47% to 57% of the mean size). Their spread doesn't show this error, and how it's shared among the steps is unknown.", "A random 162 steps were searched again on PET-MAD alone, about three times as hard and from another seed. In rev-vdW-DF2 its top was over 0.1 eV lower (about 14% of a typical barrier) in 24, and that much higher in 11. Only 10 of the lower ones were converged saddles that lead to the products, and those were at most 0.5 eV lower.", "As a test of the program alone, VASP made r²SCAN+rVV10 single points on the same structures for 1099 steps of smaller fragments without spin. Its barriers differed from our DFT code's by a mean 0.004 eV (0.6% of their mean size), and by at most 0.03."], "outcome": "On the lowest proposed path DFT found no saddle, and its start relaxed straight to the products. The top is no stationary point: DFT relaxed it with its reacting coordinates held where PET-MAD's path was highest, and with springs on any other bond within the adsorbate that was about to part.", "top_above_the_free_molecule_eV": {"rev-vdW-DF2": -1.86, "r²SCAN+rVV10": -2.35, "optB88-vdW": -2.01, "RPBE": -0.04, "range": "2.31 eV, 148% of their mean size (0.49 eV without RPBE)", "signs": "agree"}, "rates": {"about": "By transition-state theory, at kT/h over the highest in free energy of the top and the two sides, with no tunnelling, diffusion or count of equivalent paths. Where two fragments meet, a constant is per site, and is to be multiplied by both coverages. The adsorbate's atoms vibrate harmonically on a rigid slab, with imaginary modes and those under 50 cm⁻¹ raised to that, which understates the entropy of what is loosely bound.", "°C": [200, 300, 400], "backward": {"rev-vdW-DF2_zero_point_change_to_the_top_eV": 0.01, "rev-vdW-DF2_prefactor_over_the_top_at_300_°C_per_s": "1.3e+11", "log10_rate_constant_per_s": {"rev-vdW-DF2": [11.4, 11.3, 11.3], "r²SCAN+rVV10": [11.8, 11.7, 11.6], "optB88-vdW": [11.8, 11.7, 11.6], "RPBE": [8.2, 8.7, 9.0], "range": [3.6, 3.0, 2.6], "range_without_RPBE": [0.4, 0.4, 0.3]}}}, "in_rev-vdW-DF2": {"apart": {"Zn(C2H5)*": "Zn to 3 Cu", "Me-amd*": "N to 1 Cu (×2)"}, "along_the_path": {"top": {"eV_against_the_top_on_the_structures_mesh": 0.0, "parting_Zn1–N13_Å": 2.26, "bonded": "Zn to 3 Cu; N to 1 Cu (×2)"}, "after": {"eV_against_the_top_on_the_structures_mesh": -0.04, "parting_Zn1–N13_Å": 3.09, "bonded": "Zn to 3 Cu; N to 1 Cu (×2)"}}, "at_the_top": {"bonds_to_the_slab_Å": {"Zn1–Cu(s)": [2.47, 2.48, 2.84], "N13–Cu(s)": [2.04], "N19–Cu(s)": [2.0]}, "own_bonds_Å": {"Zn1–C2": 1.99, "C2–C5": 1.53, "Zn1–N13": 2.26, "C9–N13": 1.47, "N13–C14": 1.36, "C14–C15": 1.51, "C14–N19": 1.32, "N19–C20": 1.47}, "bader_charge_e": -0.2, "bader_charges_e": {"Zn1": 0.61, "C2": -0.26, "C5": 0.03, "C9": 0.31, "N13": -1.11, "C14": 1.0, "C15": 0.01, "N19": -1.12, "C20": 0.32}, "work_function_eV": {"clean": 5.02, "with_it": 3.85}, "d_band_centre_of_the_bonded_atoms_when_clean_eV": -2.44, "largest_move_of_a_slab_atom_Å": 0.19, "wavenumbers_cm-1": "30 37 58 62 65 78 89 93 115 129 144 184 199 213 217 222 237 256 312 349 422 481 520 550 589 597 799 892 921 944 992 1003 1018 1071 1086 1100 1117 1124 1129 1209 1327 1352 1357 1375 1398 1401 1410 1423 1429 1434 1436 1442 1444 1460 1506 2886 2893 2894 2915 2946 2948 2949 2952 2954 2963 2967 2976 3013 3067", "structure_Å": "Zn1 0.00 0.00 2.05; C2 -0.08 0.88 3.83; H3 0.88 0.66 4.33; H4 -0.88 0.37 4.40; C5 -0.33 2.39 3.76; H6 -1.27 2.62 3.22; H7 0.47 2.91 3.21; H8 -0.40 2.84 4.76; C9 -1.13 -2.63 2.94; H10 -2.00 -2.19 2.42; H11 -1.28 -3.73 2.95; H12 -1.15 -2.26 3.98; N13 0.09 -2.25 2.23; C14 1.29 -2.52 2.82; C15 1.29 -3.06 4.23; H16 0.55 -3.87 4.33; H17 2.27 -3.47 4.51; H18 1.02 -2.28 4.96; N19 2.41 -2.31 2.17; C20 3.68 -2.37 2.90; H21 4.45 -1.85 2.31; H22 3.62 -1.87 3.88; H23 4.03 -3.41 3.04; Cu(s) 1.27 0.11 -0.07; Cu(s) -0.05 -2.15 0.19; Cu(s) -1.32 0.09 -0.05; Cu(s) 2.54 -2.14 0.18"}}, "notes": ["Zn(Me-amd)(C2H5)* has no energy, as it relaxed to Zn(C2H5)* + Me-amd*.", "No barrier was sought between the gas and its adsorbed state."], "run_times": ["a search for a fragment's poses with the learned potential PET-MAD (87 atoms): 1,752 s on 16 vCPUs (Intel Xeon).", "a search for a step's saddles with the learned potential PET-MAD (87 atoms): 1,068 s on 16 vCPUs (Intel Xeon).", "rev-vdW-DF2 search for a saddle and its ends in our DFT code, with the learned potential PET-MAD choosing the steps, 2 runs (87 atoms): 309 to 617 s each on 16 vCPUs (AMD EPYC, Intel Xeon).", "rev-vdW-DF2 relaxation of a slab in our DFT code (64 atoms): 33 s on 16 vCPUs (AMD EPYC).", "rev-vdW-DF2 single point on a slab in our DFT code, with a search for lower electronic states, 3 runs (64 to 87 atoms): 22 to 704 s each on 16 vCPUs (AMD EPYC, Intel Xeon).", "r²SCAN+rVV10 single point on a slab in our DFT code, with a search for lower electronic states, 2 runs (64 to 87 atoms): 210 to 216 s each on 16 vCPUs (AMD EPYC).", "optB88-vdW single point on a slab in our DFT code, with a search for lower electronic states, 2 runs (64 to 87 atoms): 73 to 154 s each on 16 vCPUs (Intel Xeon).", "RPBE single point on a slab in our DFT code, with a search for lower electronic states, 2 runs (64 to 87 atoms): 50 to 60 s each on 16 vCPUs (AMD EPYC, Intel Xeon).", "searches for saddles and their ends with a learned potential, and not DFT (87 atoms): 20 s on one shared H100.", "rev-vdW-DF2 force constants of an adsorbate by finite differences in our DFT code, 4 runs (87 atoms): 428 to 1,596 s each on 16 vCPUs (AMD EPYC, Intel Xeon)."]}